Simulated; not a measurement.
{"formula": "MgSeO4·H2O", "space_group": "C2/c", "property": "Bader charges", "method": {"name": "r²SCAN, with Bader's analysis of the density", "program": "our DFT code", "known_error": "In our tests on over 100 crystals, our DFT code's and VASP's mean charges of an element differed by 0.01 e in the median, and by about 0.3 e at most, in perchlorates, where our DFT code's match a calculation with all the electrons."}, "notes": ["Sites are numbered by element in the order of the structure's list, and are given only where an element's atoms differ by 0.05 e or more.", "A Bader charge is not an oxidation state: in a salt it's usually smaller, and in an alloy it also counts how the atoms share the space.", "Our own script averages the atoms' charges, and gives any maximum of the density on a bond between two like atoms of a non-metal or metalloid to those atoms.", "The remaining notes are on the crystal's structure and ground state.", "The gap in r²SCAN is typically 20 to 30% too narrow, by our tests."], "values": {"mean_charges_e": {"Mg": 1.78, "H": 0.65, "Se": 3.04, "O": -1.22}, "charges_of_unlike_sites_e": {"O1": -1.34, "O2": -1.19, "O3": -1.2}, "mean_basin_volumes_Å3": {"Mg": 4.7, "H": 1.7, "Se": 7.9, "O": 16.1}}, "structure": {"cell": {"a": 6.954, "b": 8.146, "c": 7.629, "beta": 116.55}, "sites": [["Mg", "4c", 0.25, 0.25, 0], ["H", "8f", 0.0807, 0.0514, 0.7026], ["Se", "4e", 0, 0.4162, 0.25], ["O", "4e", 0, 0.8759, 0.25], ["O", "8f", 0.0176, 0.3029, 0.0815], ["O", "8f", 0.2165, 0.4669, 0.8496]], "relaxed_in": "r²SCAN", "starting_structure": "a calculated one from the Materials Project"}, "ground_state": {"method": "r²SCAN", "program": "our DFT code", "energy_above_hull_meV_per_atom": 0, "magnetic_order": "none"}, "run_times": {"this_property": ["Our DFT code, r²SCAN single point with Bader charges (18 atoms, 243 k-points): 8 s on 16 vCPUs (AMD EPYC)."]}}